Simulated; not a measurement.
{"material": "amorphous SiO₂/largely crystalline HfO₂ with an oxide layer of Sn, at 10.9×10¹⁴ cations/cm²", "family": "thinner and thicker dipole layers between amorphous silica and largely crystalline hafnia", "design": {"dopant": "Sn", "codopant": null, "share": 50, "cations": 12}, "added_cations_1e14_per_cm2": {"Sn": 10.88}, "method": "Learned potentials made this structure. NEP89 quenched the two films, and PET-MAD relaxed them, and then, with every mass set to 25 u, melted the middle of the stack at 5000 K, held it at 3200 K for 4.5 ps, cooled it to 1400 K in 9 ps and then to 100 K, and relaxed it. r²SCAN at 500 eV (PAW, Γ point, dipole correction) then relaxed it for up to 12 steps, towards 0.12 eV/Å. Atoms tagged 0 stayed where the potentials put them, and those tagged 2 moved as one body. The undoped stacks' and crystalline oxides' values were calculated beforehand in the DFT code, with the same PAW files. A threshold shift is the vacuum step of a blank, which is the same stack with a layer of HfO₂, less this stack's. The blank's layer has as many cations as this one. What HSE06 adds to the blank is taken from a blank with eight. No cell was tested for whether bonds still join the silica to the hafnia.", "check_against_measurements": "At this dose the method failed its check. With La, Al and Y, mean shifts from the blank were 0.37 V off, where predicting no shift gives 0.29, though the three came out in the measured order. From the stack with no layer, which wasn't the check's zero, they were 0.20 V off. The measured values were interpolated or scaled from other doses, and the other elements and quantities are unchecked at this one. No measured shift was compared for Sn.", "limits": "There is no silicon channel, gate metal or fixed charge, and the layer was put at the interface by hand. The potentials have no explicit long-range electrostatics. PET-MAD's energies favour large dipoles more than r²SCAN's do, so it probably exaggerates differences between layers. The slab's free faces can set its gap. The melt's height is fixed by an assumed volume for each oxide, which the added thickness mostly repeats.", "note": "This is one small glass. Its step scatters from glass to glass by 0.6 to 1.2 V, depending on the layer, so only the mean of many is a prediction. A state's shares are as the DFT code divides it among the atoms, and another division would give other shares.", "zero_of_the_shifts": "The blank only adds HfO₂ to HfO₂, which should shift nothing, yet its vacuum step lies 0.41 ± 0.05 V from that of the stack with no layer, for an unknown cause. So the zero of these shifts is unsure by about that much, and those from the blank were mostly more negative than the measured ones.", "threshold_shift_of_all_cells_V": {"mean": 0.073, "standard_error": 0.07, "cells": 122, "mean_from_the_stack_with_no_layer": 0.473}, "r2SCAN": {"vacuum_step_hafnia_less_silica_eV": -1.026, "slab_gap_eV": 2.186, "highest_filled_state_shares": {"O": 0.94, "Si": 0.0, "Hf": 0.06, "Sn": 0.0}, "lowest_empty_state_shares": {"O": 0.6, "Si": 0.01, "Hf": 0.03, "Sn": 0.36}, "threshold_shift_V": -0.833, "largest_force_left_eV_per_angstrom": 0.117, "dopants": {"Sn": {"effective_coordination_number": 5.36, "oxygen_bond_angstrom": 2.05, "share_of_its_oxygens_on_Si": 0.03, "share_of_its_oxygens_on_Hf": 0.65}}, "Si_O_Si_bridges": 47, "oxygens_on_one_Si": 2, "O_O_bonds": 0}, "structure_from_the_learned_potentials": {"cell_angstrom": [10.5, 10.5, 31.0], "elements": "O Si O O O O Si O O O Si O O Si O O Si Si Si O O Si O O O Si Si O Si O O O Si O O Si Si O O Si O Si O Si O O O O Si Si O O Si O O Si O O Si O O O O O O O Si O O O Si O O O Hf O O O O O Hf O O Hf O O Hf O O O Hf O O O Hf O O O Hf O Hf O O O O O O O O O O O Hf O O Hf Hf Hf O O Hf O O Hf Hf Hf Hf Hf Hf Hf O O O Hf Hf Hf O O O O O O Hf O O Sn Sn O Sn Sn O O Sn Sn O O O O O O O O O O O O O O Sn O O O Sn Sn O Sn O O Sn Sn", "tags": "010010001011001101110100101100110100100110001000000100100001011101101111112212221112112212212112212111222112122222112122222121222111111121111212111111111111111111111111111111111111", "positions_angstrom": [[7.891, 5.193, 6.488], [9.358, 1.744, 10.541], [6.822, 0.282, 8.217], [1.609, 0.13, 8.168], [1.746, 2.105, 10.381], [0.536, 1.276, 6.046], [8.693, 3.921, 7.152], [8.406, 7.182, 8.189], [3.47, 9.091, 12.0], [0.491, 7.145, 8.081], [8.78, 4.631, 10.277], [7.83, 1.696, 10.027], [2.058, 3.404, 5.538], [9.74, 7.282, 9.128], [9.58, 6.086, 10.282], [7.08, 8.846, 10.017], [4.563, 2.6, 8.426], [2.404, 7.938, 11.607], [3.382, 5.158, 12.843], [7.228, 4.735, 10.779], [5.439, 8.671, 7.921], [10.004, 9.293, 11.371], [3.94, 5.146, 5.399], [1.858, 6.798, 5.808], [2.545, 4.838, 9.678], [4.308, 0.776, 6.098], [5.951, 5.688, 11.183], [0.937, 8.661, 11.845], [6.03, 9.64, 9.071], [7.02, 7.79, 6.015], [6.082, 9.378, 12.379], [4.524, 0.915, 12.697], [7.302, 1.797, 8.484], [9.883, 8.736, 9.836], [4.41, 7.724, 5.653], [0.564, 7.515, 6.485], [7.175, 8.482, 11.599], [9.622, 7.086, 5.857], [4.414, 2.258, 5.349], [2.722, 3.436, 10.515], [9.512, 3.327, 11.038], [1.221, 1.483, 8.97], [6.127, 2.892, 8.524], [3.434, 6.524, 6.135], [5.821, 3.419, 14.602], [3.928, 3.719, 7.472], [5.436, 10.142, 5.74], [4.317, 1.161, 7.689], [8.194, 6.815, 6.608], [3.628, 3.622, 5.883], [8.135, 2.38, 7.2], [2.647, 6.592, 12.501], [0.884, 2.815, 6.467], [3.536, 6.479, 7.745], [10.13, 1.398, 9.165], [1.424, 10.497, 6.546], [8.848, 4.271, 8.712], [2.868, 0.084, 5.81], [5.616, 8.594, 6.304], [0.961, 5.807, 16.044], [0.703, 9.109, 6.227], [6.722, 6.961, 11.798], [2.708, 3.889, 12.051], [4.955, 10.264, 10.159], [10.112, 3.799, 6.378], [4.082, 2.762, 9.946], [3.426, 6.181, 9.334], [1.507, 2.741, 7.983], [4.963, 6.016, 9.916], [8.689, 8.714, 12.142], [4.736, 10.076, 11.788], [2.687, 7.448, 10.069], [5.548, 3.025, 19.817], [6.736, 5.34, 18.115], [10.124, 0.63, 24.122], [8.377, 10.013, 23.835], [6.745, 1.478, 22.016], [6.625, 9.691, 25.646], [8.376, 7.29, 23.643], [8.372, 2.04, 23.635], [1.294, 2.072, 18.047], [4.892, 6.051, 19.814], [8.344, 6.37, 19.947], [4.874, 8.544, 25.224], [10.102, 6.13, 21.948], [5.009, 0.31, 20.472], [1.373, 8.546, 25.227], [1.373, 4.767, 23.837], [8.256, 3.846, 20.36], [4.874, 10.014, 23.832], [8.373, 3.291, 25.221], [6.458, 8.409, 21.413], [8.375, 4.765, 23.835], [3.162, 8.632, 21.715], [8.422, 7.639, 21.519], [3.125, 1.999, 25.591], [3.129, 7.25, 25.6], [10.352, 10.24, 14.464], [6.624, 5.879, 24.126], [1.528, 1.061, 19.993], [10.223, 10.188, 20.276], [9.779, 2.722, 17.591], [4.872, 4.766, 23.836], [6.621, 7.251, 25.594], [6.623, 1.999, 25.589], [3.009, 6.166, 22.019], [1.656, 8.645, 16.784], [4.87, 7.291, 23.64], [6.803, 2.696, 17.198], [4.872, 2.04, 23.635], [10.12, 1.998, 25.594], [1.373, 10.015, 23.834], [3.124, 0.63, 24.12], [1.371, 7.293, 23.645], [10.134, 0.861, 21.967], [8.602, 2.26, 21.584], [8.375, 8.543, 25.226], [10.121, 4.876, 20.254], [3.123, 9.692, 25.647], [1.37, 2.042, 23.637], [4.872, 3.291, 25.221], [10.126, 9.69, 25.65], [10.121, 7.248, 25.603], [1.411, 7.486, 21.49], [10.123, 5.881, 24.129], [1.584, 2.479, 21.481], [1.372, 3.293, 25.223], [6.626, 0.628, 24.119], [3.123, 5.881, 24.128], [2.89, 4.724, 16.314], [9.874, 5.388, 18.099], [3.307, 3.357, 21.494], [0.938, 6.469, 19.769], [4.845, 6.971, 17.897], [4.673, 7.238, 21.46], [6.504, 4.852, 20.099], [6.623, 4.439, 25.649], [6.495, 5.838, 21.926], [3.498, 0.51, 18.372], [10.306, 3.48, 21.802], [6.529, 0.476, 18.332], [10.123, 4.438, 25.651], [4.815, 2.021, 21.542], [3.122, 4.439, 25.651], [4.951, 5.165, 12.35], [5.593, 1.516, 14.247], [8.334, 1.408, 17.945], [4.912, 5.487, 16.399], [6.387, 9.438, 19.64], [1.009, 6.94, 17.765], [8.766, 1.248, 19.88], [1.422, 8.991, 19.88], [3.277, 9.995, 16.611], [10.044, 4.315, 16.255], [7.365, 0.993, 13.606], [9.82, 0.471, 11.508], [8.593, 0.308, 16.295], [8.416, 9.177, 20.021], [4.488, 8.495, 19.49], [4.698, 0.893, 15.941], [8.26, 5.5, 16.019], [10.176, 8.659, 21.714], [3.07, 0.864, 21.989], [9.747, 8.017, 17.373], [3.184, 4.829, 14.385], [1.349, 3.384, 16.466], [9.223, 3.154, 14.811], [3.512, 3.097, 17.562], [8.275, 6.71, 17.883], [2.899, 6.23, 17.743], [1.682, 0.691, 16.403], [6.729, 7.981, 18.132], [5.043, 1.908, 18.017], [0.023, 9.809, 16.439], [10.354, 0.29, 18.217], [9.049, 1.218, 14.525], [1.044, 3.512, 19.576], [4.428, 8.45, 16.623], [6.562, 4.414, 16.138], [3.128, 10.047, 20.251]]}, "structure_after_r2SCAN": {"cell_angstrom": [10.5, 10.5, 31.0], "elements": "O Si O O O O Si O O O Si O O Si O O Si Si Si O O Si O O O Si Si O Si O O O Si O O Si Si O O Si O Si O Si O O O O Si Si O O Si O O Si O O Si O O O O O O O Si O O O Si O O O Hf O O O O O Hf O O Hf O O Hf O O O Hf O O O Hf O O O Hf O Hf O O O O O O O O O O O Hf O O Hf Hf Hf O O Hf O O Hf Hf Hf Hf Hf Hf Hf O O O Hf Hf Hf O O O O O O Hf O O Sn Sn O Sn Sn O O Sn Sn O O O O O O O O O O O O O O Sn O O O Sn Sn O Sn O O Sn Sn", "tags": "010010001011001101110100101100110100100110001000000100100001011101101111112212221112112212212112212111222112122222112122222121222111111121111212111111111111111111111111111111111111", "positions_angstrom": [[7.891, 5.193, 6.488], [9.36, 1.742, 10.539], [6.822, 0.282, 8.217], [1.609, 0.13, 8.168], [1.748, 2.11, 10.374], [0.536, 1.276, 6.046], [8.693, 3.921, 7.152], [8.406, 7.182, 8.189], [3.477, 9.122, 12.033], [0.491, 7.145, 8.081], [8.815, 4.63, 10.272], [7.834, 1.7, 10.026], [2.058, 3.404, 5.538], [9.74, 7.282, 9.128], [9.613, 6.085, 10.278], [7.094, 8.866, 10.019], [4.563, 2.6, 8.426], [2.447, 7.942, 11.603], [3.431, 5.146, 12.777], [7.268, 4.738, 10.767], [5.439, 8.671, 7.921], [10.027, 9.276, 11.376], [3.94, 5.146, 5.399], [1.858, 6.798, 5.808], [2.58, 4.856, 9.674], [4.308, 0.776, 6.098], [5.991, 5.69, 11.124], [0.959, 8.62, 11.815], [6.03, 9.64, 9.071], [7.02, 7.79, 6.015], [6.096, 9.386, 12.382], [4.612, 0.966, 12.615], [7.302, 1.797, 8.484], [9.878, 8.738, 9.838], [4.41, 7.724, 5.653], [0.564, 7.515, 6.485], [7.188, 8.491, 11.595], [9.622, 7.086, 5.857], [4.414, 2.258, 5.349], [2.725, 3.441, 10.5], [9.54, 3.321, 11.026], [1.221, 1.483, 8.97], [6.127, 2.892, 8.524], [3.434, 6.524, 6.135], [6.08, 3.427, 14.383], [3.928, 3.719, 7.472], [5.436, 10.142, 5.74], [4.317, 1.161, 7.689], [8.194, 6.815, 6.608], [3.628, 3.622, 5.883], [8.135, 2.38, 7.2], [2.707, 6.597, 12.49], [0.884, 2.815, 6.467], [3.536, 6.479, 7.745], [10.131, 1.384, 9.168], [1.424, 10.497, 6.546], [8.848, 4.271, 8.712], [2.868, 0.084, 5.81], [5.616, 8.594, 6.304], [1.228, 5.761, 15.861], [0.703, 9.109, 6.227], [6.722, 6.972, 11.774], [2.682, 3.897, 12.03], [4.941, 10.241, 10.144], [10.112, 3.799, 6.378], [4.082, 2.756, 9.945], [3.469, 6.191, 9.325], [1.507, 2.741, 7.983], [5.024, 6.025, 9.845], [8.704, 8.707, 12.144], [4.754, 10.084, 11.772], [2.762, 7.471, 10.07], [5.837, 2.968, 19.573], [7.027, 5.267, 17.876], [10.402, 0.584, 23.868], [8.654, 9.968, 23.582], [7.018, 1.405, 21.755], [6.902, 9.646, 25.393], [8.653, 7.245, 23.389], [8.65, 1.995, 23.382], [1.524, 2.002, 17.816], [5.184, 6.015, 19.557], [8.597, 6.318, 19.702], [5.151, 8.499, 24.97], [10.363, 6.079, 21.697], [5.276, 0.281, 20.178], [1.651, 8.5, 24.974], [1.65, 4.722, 23.584], [8.517, 3.786, 20.125], [5.151, 9.969, 23.579], [8.651, 3.246, 24.968], [6.739, 8.37, 21.174], [8.652, 4.72, 23.582], [3.432, 8.584, 21.449], [8.708, 7.584, 21.28], [3.402, 1.953, 25.338], [3.406, 7.205, 25.346], [10.578, 10.154, 14.197], [6.901, 5.834, 23.873], [1.797, 0.989, 19.736], [10.49, 10.125, 20.021], [10.018, 2.666, 17.339], [5.149, 4.721, 23.583], [6.898, 7.206, 25.341], [6.9, 1.954, 25.336], [3.287, 6.121, 21.754], [1.896, 8.597, 16.515], [5.148, 7.246, 23.386], [7.049, 2.622, 16.944], [5.149, 1.995, 23.382], [10.398, 1.952, 25.341], [1.651, 9.97, 23.581], [3.401, 0.584, 23.867], [1.648, 7.248, 23.392], [10.412, 0.81, 21.706], [8.872, 2.199, 21.335], [8.653, 8.498, 24.972], [10.369, 4.806, 20.013], [3.4, 9.646, 25.394], [1.648, 1.997, 23.384], [5.15, 3.246, 24.968], [10.403, 9.645, 25.397], [10.399, 7.203, 25.35], [1.687, 7.429, 21.24], [10.401, 5.836, 23.876], [1.847, 2.419, 21.234], [1.65, 3.248, 24.97], [6.903, 0.583, 23.866], [3.4, 5.836, 23.875], [3.154, 4.671, 16.218], [10.11, 5.323, 17.862], [3.573, 3.288, 21.224], [1.166, 6.418, 19.524], [5.112, 6.96, 17.654], [4.952, 7.186, 21.216], [6.774, 4.805, 19.856], [6.9, 4.394, 25.396], [6.764, 5.785, 21.678], [3.756, 0.421, 18.104], [10.571, 3.428, 21.558], [6.809, 0.39, 18.068], [10.4, 4.393, 25.398], [5.086, 1.963, 21.295], [3.399, 4.394, 25.398], [4.973, 5.12, 12.238], [5.833, 1.528, 14.06], [8.587, 1.345, 17.688], [5.171, 5.45, 16.198], [6.67, 9.382, 19.4], [1.261, 6.922, 17.543], [9.034, 1.19, 19.622], [1.695, 8.917, 19.606], [3.511, 9.954, 16.335], [10.313, 4.26, 16.02], [7.588, 1.024, 13.364], [9.844, 0.469, 11.516], [8.851, 0.293, 16.011], [8.692, 9.11, 19.771], [4.776, 8.453, 19.247], [4.974, 0.848, 15.737], [8.523, 5.421, 15.764], [10.458, 8.611, 21.458], [3.346, 0.807, 21.722], [9.99, 7.966, 17.105], [3.361, 4.774, 14.304], [1.608, 3.343, 16.283], [9.586, 3.088, 14.54], [3.793, 3.028, 17.382], [8.543, 6.649, 17.639], [3.16, 6.232, 17.573], [1.914, 0.643, 16.133], [7.006, 7.923, 17.879], [5.313, 1.817, 17.81], [0.263, 9.754, 16.171], [10.595, 0.215, 17.95], [9.319, 1.175, 14.229], [1.289, 3.438, 19.329], [4.668, 8.418, 16.369], [6.816, 4.368, 15.943], [3.396, 9.992, 19.989]]}, "run_times": ["melt and quench of 2 cells with the learned potential PET-MAD, 64 runs (180 atoms): 2,368 to 6,278 s each on 4 vCPUs (AMD EPYC, Intel Xeon).", "r²SCAN relaxation, 126 runs (180 atoms): 95 to 953 s each on 16 vCPUs (AMD EPYC, Intel Xeon).", "HSE06 single point, 4 runs (180 atoms): 495 to 912 s each on 16 vCPUs (AMD EPYC, Intel Xeon)."]}